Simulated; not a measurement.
{"film": "amorphous In–Zn oxide (In:Zn = 1:1)", "defect": "an oxygen vacancy", "method": "Plane-wave PAW DFT in VASP 6.6.1, with the potentials In_d, Ga_d_GW, Zn, O and H, at 450 eV, in a periodic amorphous cell of about 72 metal atoms, made self-consistent at the one k-point (¼, ¼, ¼). Each run begins with a rough one in PBEsol, which in a charged cell gives a BRMIX warning, as it starts from neutral atoms. Every run is a single point at a structure that r²SCAN relaxed in our DFT code, in a cell that a learned potential had quenched. A defect's structure is a minimum from a search about one site. It needn't be the lowest there, nor its charge the stable one. The cell has one defect for about 100 O, and a uniform background cancels any charge. Its O are matched to the perfect film's by the least movement, which also names any vacant site, and a distance from the defect is from the nearest of that site and its H. r²SCAN and LAK are meta-GGAs, and HSE06 is a screened hybrid. A quadrupole coupling, as NMR sees it, is C_Q = eQV_zz/h, where V_zz is the largest principal value in size of the electric field gradient at the nucleus, with the atoms at rest and no spin. η is that tensor's asymmetry, from 0 to 1, and near 1 the sign of C_Q means little. Q is 2.85783 for ²H, −25.58 for ¹⁷O, 772 for ¹¹⁵In, 107 for ⁷¹Ga and 122 for ⁶⁷Zn, in mb (Pyykkö, Mol. Phys. 116, 1328, 2018), the last good to 8%. The cores are frozen, so their polarisation is left out. The atoms described are any H, any hydroxyl's O, the nearest metal to any H on metal and, where electrons are trapped, the nearby metal or pair of metals whose spheres gain most s electrons in r²SCAN. Beside an H, those must also match the metals that hold the electrons in our DFT code. If that leaves no O or no metal, the most changed one is added, which is that within 4 Å whose 1s level the defect moves most, up or down. In, Ga and Zn count as bonded to O within 2.65, 2.35 and 2.5 Å, and to H within 2.45, 2.2 and 2.25, and H to O within 1.3.", "film's_making": "The film is modelled by 7 cubic, periodic and stoichiometric cells of 162 atoms, with no surface and no hydrogen of their own. A learned potential cooled each from a melt, at 10 K/ps from 1,900 to 700 K, at no pressure. 5 more of this film's cells were dropped for beginning to crystallise. r²SCAN relaxed the cells to zero pressure, though a cube keeps a shear stress of about 1 GPa, and aged them: it put a vacancy (neutral, and +2) or a proton at each O, or a hydride beside each metal atom, relaxed, undid that and relaxed again, and kept any form that was over 0.04 eV lower with no O–O or metal–metal bond. A wider search can still find lower ones. A sputtered or ALD film isn't made so, and its structure may differ.", "known_errors": "Against PySCF's r²SCAN with all electrons in 11 small molecules, the gradients at In, Ga and Zn were on average 10 to 12% too small with the usual potentials, and 2 to 4% with semicore ones, which free the next s and p shells. With either they were about 4% too small at O, and 3% too large at H. In four cells of amorphous InGaZnO₄, semicore potentials raised In's by 10%, Ga's by 9% and Zn's by 4%. No value here is corrected for that. In five defects' cells with the usual potentials, a cutoff of 600 eV or four k-points moved an element's in r²SCAN by under 1% on average. No larger cell was tried, and no second code has repeated a film.", "lab_check": "Against seven measured couplings of Zn, Ga and O in crystalline oxides and hydroxides, r²SCAN's median miss was 20%, which misses our bar of 15%, LAK's 20% and HSE06's 18%. r²SCAN's were 20 to 26% too small at three Ga, 43% at the one Zn, and up to 17% too large at three O. With semicore potentials, which we tried afterwards, its median miss was 18%. We found none at In or H, or in a film.", "series": "Quadrupole couplings: oxygen vacancies in amorphous In–Zn oxide (In:Zn = 1:1)", "cell": {"name": "cell 7, site 147", "atoms_with_no_defect": "In36 Zn36 O90", "side_Å": 12.81, "film's_density_g/cm³": 6.32}, "charge": "+2", "metals_about_the_vacant_site_in_the_perfect_film": "InZn2", "atoms_within_4_Å_of_the_defect_or_described_below,_by_their_numbers_in_this_cell,_xyz_in_Å": "the vacant site: 0.00 0.00 0.00; O 103: 1.22 -1.05 0.75; Zn 37: 0.69 -1.70 -0.87; In 2: 1.69 0.99 0.72; O 73: -0.82 1.79 -1.11; Zn 52: -2.17 0.98 -0.14; O 102: 0.53 1.47 2.44; O 141: -0.72 -2.74 -1.60; O 106: 1.87 2.79 -0.32; O 81: 1.50 -1.54 -2.61; Zn 56: -1.47 1.34 2.74; Zn 54: -0.34 -1.89 2.80; O 110: -3.12 0.09 -1.56; O 116: 3.41 0.44 -0.81; Zn 65: -2.51 -1.72 -1.81; Zn 50: -0.06 3.50 -0.53; O 132: -1.69 -0.52 3.08; Zn 60: -1.84 1.34 -2.76; O 129: -3.05 1.47 1.41; Zn 38: 0.71 -0.14 -3.67; In 0: 2.91 -1.62 2.09; Zn 71: 2.84 2.00 -1.91; O 87: 3.33 0.70 2.06; O 79: 1.52 1.63 -3.30", "about_this_form": ["The film doesn't go back once this defect is undone, so its changes include a lasting rearrangement."], "nuclei": [{"nucleus": "¹⁷O of atom 129", "is": "the most changed O within 4 Å", "neighbours_(and_how_many_O_each_metal_has)": "Zn at 1.85 Å (3 O), Zn at 2.01 Å (4 O), Zn at 2.07 Å (4 O), In at 2.09 Å (5 O)", "from_the_defect_Å": 3.67, "in_the_perfect_film": "Zn at 1.95 Å (4 O), Zn at 2.00 Å (4 O), Zn at 2.02 Å (4 O), In at 2.13 Å (5 O)", "moved_from_there_Å": 0.2, "in_the_perfect_film_in_r²SCAN": {"C_Q_MHz": 2.19, "η": 0.83}, "C_Q_MHz": {"r²SCAN": 2.82, "LAK": -2.72, "HSE06": 2.97}, "η": {"r²SCAN": 1.0, "LAK": 0.97, "HSE06": 0.99}}, {"nucleus": "⁶⁷Zn of atom 37", "is": "the most changed metal within 4 Å", "neighbours": "O at 1.82, 1.90 and 1.93 Å; nearest metal In at 3.02 Å", "from_the_defect_Å": 2.03, "in_the_perfect_film": "O at 1.86, 1.93, 2.00 and 2.02 Å; nearest metal Zn at 2.75 Å", "moved_from_there_Å": 0.24, "in_the_perfect_film_in_r²SCAN": {"C_Q_MHz": 25.6, "η": 0.77}, "C_Q_MHz": {"r²SCAN": 55.2, "LAK": 55.9, "HSE06": 56.1}, "η": {"r²SCAN": 0.49, "LAK": 0.47, "HSE06": 0.54}}], "other_atoms_within_4_Å": {"columns": "the atom (and its neighbours), its distance from the defect in Å, C_Q in MHz in the perfect film in r²SCAN, the same here in r²SCAN, LAK and HSE06, and η here in r²SCAN", "rows": ["O 103 (In2Zn, was In2Zn2) 1.78 -1.03 4.12 3.85 4.32 0.24", "In 2 (5 O) 2.09 -182 -202 -201 -216 0.68", "O 73 (Zn3, was InZn3) 2.26 2.60 3.06 2.82 3.17 0.36", "Zn 52 (3 O, was 4 O) 2.39 -19.6 56.8 57.5 57.7 0.29", "O 102 (InZn3) 2.90 -1.01 -1.87 -1.84 -1.93 0.52", "O 141 (In2Zn2) 3.25 0.96 0.76 0.87 0.74 0.76", "O 106 (In2Zn2) 3.37 -1.08 -2.27 -2.18 -2.47 0.49", "O 81 (InZn3) 3.38 -2.66 1.68 1.59 1.75 0.95", "Zn 56 (4 O) 3.39 27.7 32.6 33.2 33.0 0.75", "Zn 54 (4 O) 3.40 20.4 23.2 23.8 23.8 0.26", "O 110 (Zn4) 3.49 -2.15 -1.79 -1.64 -1.85 0.69", "O 116 (In2Zn2) 3.53 2.55 -3.28 -3.08 -3.40 0.89", "Zn 65 (4 O) 3.54 25.0 21.6 21.8 22.1 0.73", "Zn 50 (4 O) 3.54 -15.5 15.7 16.0 16.2 0.83", "O 132 (InZn2) 3.56 4.82 4.78 4.44 5.03 0.15", "Zn 60 (4 O) 3.58 -22.4 22.2 22.6 22.6 0.53", "Zn 38 (4 O) 3.74 24.7 23.7 24.2 24.4 0.76", "In 0 (6 O) 3.93 170 114 113 -122 0.99", "Zn 71 (4 O) 3.97 21.6 18.2 18.4 18.4 0.37", "O 87 (In3Zn) 3.98 -2.39 -1.27 -1.22 -1.34 0.72", "O 79 (InZn2) 3.98 5.27 5.36 5.04 5.56 0.77"]}, "run_times": ["r²SCAN ground state, with core levels and field gradients, in VASP, 2 runs (161 to 162 atoms): 623 to 746 s each on 16 vCPUs (AMD EPYC).", "LAK ground state, with core levels and field gradients, in VASP (161 atoms): 893 s on 16 vCPUs (AMD EPYC).", "HSE06 ground state, with core levels and field gradients, in VASP (161 atoms): 2,412 s on 16 vCPUs (AMD EPYC)."]}